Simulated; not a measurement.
{"formula": "WTeSe", "space_group": "P6_3/mmc", "property": "random alloy", "of": {"alloy": "W(Te1-xSex)2", "x": 0.5}, "method": {"name": "r²SCAN+rVV10 on a special quasirandom cell of 90 atoms, at 0 K and without the entropy of mixing; the gap is HSE06's without spin–orbit coupling, self-consistent on one k-point, plus what a dense mesh adds in the end members, and with degenerate band edges averaged", "program": "The DFT code, and icet 4.0 for the arrangement", "known_error": "In our tests on 150 semiconductors to which it gave 1 to 4 eV, HSE06 missed the measured gap by 0.3 eV on average, and was up to about 1 eV too narrow in ionic ones; in 15 alloys, mostly of tetrahedral semiconductors, its bowing was 0.2 eV off on average."}, "notes": ["The distances are means over each shared site's 3 nearest atoms.", "The formation energy is relative to bcc W, trigonal Se and trigonal Te.", "Coordinates of k are in the reciprocal axes of the conventional cell."], "caution": "Some of these results are doubtful; see the notes after them.", "structure": {"cell": {"a": 3.413, "c": 13.919}, "sites": [["W", "2c", "1/3", "2/3", 0.25], [{"Te": 0.5, "Se": 0.5}, "4f", "1/3", "2/3", 0.6253]], "relaxed_in": "r²SCAN+rVV10", "starting_structure": "one between the relaxed WTe2 and WSe2, both begun in the structure of WTe2, which is a calculated one from the Materials Project"}, "values": {"band_gap_eV": 1.41, "band_gap_with_spin_orbit_eV": 1.31, "gap_type": "indirect", "valence_top_at": "Γ", "conduction_bottom_at": "near k = (0.2, 0.19, 0)", "least_direct_gap_eV": 1.72, "gaps_to_the_conduction_edge_at_other_points_eV": {"K": 1.71}, "bowing_at_this_x_eV": 0.02, "end_members_gaps_in_this_structure_eV": {"WTe2": 1.24, "WSe2": 1.53}, "mixing_energy_meV_per_atom": 19.0, "interaction_parameter_eV_per_shared_site": 0.114, "formation_energy_eV_per_atom": -0.33, "density_g_per_cm3": 9.23, "volume_Å3_per_atom": 23.41, "volume_above_vegards_law_percent": 1.4, "mean_nearest_neighbour_distances_Å": {"W–Te": 2.72, "W–Se": 2.54}}, "ground_state": {"method": "r²SCAN+rVV10", "program": "dft", "energy_above_hull_meV_per_atom": 34}, "notes_on_the_results": {"notes": ["The gap with spin–orbit coupling is HSE06's, less the 0.10 eV that the coupling takes from r²SCAN+rVV10's gap in this cell.", "The bowing is of the gap from Γ to near k = (0.2, 0.19, 0), which is 1.30 eV in WTe2 and 1.53 in WSe2.", "Among measured and predicted phases the hull is of WSe2 (P6_3/mmc) and WTe2 (Pmn2_1), and lies 15 meV per atom below the end members in this structure, from which the mixing energy is taken.", "The structure is the supercell's average, in WTe2's symmetry, and the atoms lie up to 0.23 Å from its sites. A learned potential took the relaxation's first steps, and DFT finished it.", "Another structure of this formula, one from Alexandria in space group C2/m, lies 19 meV per atom below the crystal. That structure has a formation energy of −0.349 eV per atom and 23.9 Å³ per atom, and is listed with 6 atoms in its primitive cell. On its own mesh of k-points, that structure's gap is zero in r²SCAN+rVV10."]}, "run_times": {"this_property": ["r²SCAN+rVV10 single point, 2 runs (6 atoms): 9 s (72 k-points) and 11 s (98 k-points, spin-polarised) on 4 vCPUs (AMD EPYC).", "r²SCAN+rVV10 relaxation, 2 runs (6 atoms): 14 s (363 k-points, 4 steps) and 15 s (98 k-points, 7 steps) on 4 vCPUs (AMD EPYC).", "r²SCAN+rVV10 single point with band energies, 3 runs (6 atoms, 98 k-points): from 8 s (bands at 14 k-points) to 13 s (bands at 53 k-points) on 4 vCPUs (AMD EPYC), summing to 31 s.", "r²SCAN+rVV10+SOC single point with band energies (6 atoms, 72 k-points, bands at 9 k-points): 20 s on 4 vCPUs (AMD EPYC).", "r²SCAN+rVV10+SOC single point with band energies (6 atoms, 72 k-points, with a search for the band edges over many further k-points): 5 s on 16 vCPUs (AMD EPYC).", "The learned potential PET-MAD, first guess at the structure, which DFT may not use (6 atoms): 9 s on 4 vCPUs (AMD EPYC).", "r²SCAN+rVV10 single point, 3 runs (6 atoms): from 10 s (98 k-points, spin-polarised) to 12 s (120 k-points) on 4 vCPUs (Intel Xeon), summing to 33 s.", "r²SCAN+rVV10 relaxation, 3 runs (6 atoms): from 8 s (98 k-points, 2 steps) to 15 s (98 k-points, 7 steps) on 4 vCPUs (Intel Xeon), summing to 34 s.", "r²SCAN+rVV10 relaxation (90 atoms, 2×2×2 k-mesh, 7 steps): 6.0 min on 16 vCPUs (Intel Xeon).", "r²SCAN+rVV10 single point with band energies, 4 runs (6 atoms): from 6 s (15 k-points, bands at 3 k-points) to 10 s (98 k-points, bands at 70 k-points) on 4 vCPUs (Intel Xeon), summing to 29 s.", "r²SCAN+rVV10 single point with band energies (90 atoms, 1 k-point, bands at 8 k-points): 2.0 min on 16 vCPUs (Intel Xeon).", "The learned potential PET-MAD, relaxations of the shaken end members, with the choice of their supercell (90 atoms): 34 s on 4 vCPUs (AMD EPYC).", "HSE06 single point with band energies, 4 runs (6 atoms, bands at 3 k-points): from 21 s to 29 s (both of those: 15 k-points) on 16 vCPUs (Intel Xeon), summing to 1.8 min.", "icet and the learned potential PET-MAD, search for a special quasirandom structure, and its relaxation to start DFT from (90 atoms): 50 s on 4 vCPUs (Intel Xeon).", "r²SCAN+rVV10+SOC single point with band energies, 2 runs (6 atoms, 15 k-points, bands at 3 k-points): 13 to 14 s each on 4 vCPUs (Intel Xeon).", "r²SCAN+rVV10+SOC single point with band energies (90 atoms, 1 k-point, bands at 2 k-points): 4.2 min on 16 vCPUs (Intel Xeon).", "HSE06 single point with unfolded bands (90 atoms, 1 k-point, bands at 3 k-points): 41 min on 32 vCPUs (Intel Xeon).", "Together these used 26 vCPU-hours.", "Of these, the runs added for a random alloy's supercell (methods run: r²SCAN+rVV10, a learned potential, HSE06, r²SCAN+rVV10+SOC) used 26 vCPU-hours.", "A calculation may also rest on runs that weren't added for it.", "Its runs, timed or not, include those on its pure end members."]}}